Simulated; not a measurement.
{"formula": "Nb3Mn4Al", "space_group": "P4/mmm", "property": "altermagnetism and spin splitting", "method": {"name": "r²SCAN", "program": "dft", "known_error": "Its classing of a given order agreed with a second analysis for all 137 antiferromagnets in our tests, so it is as sure as the calculated order and structure."}, "notes": ["The remaining notes are on the crystal's structure and ground state.", "r²SCAN can give a metal moments that are too large, or that the real one lacks, and can choose the wrong order.", "r²SCAN's large moments on Mn made several metals' volumes over 5% too large in our tests."], "caution": "The crystal's structure or ground state is in some doubt; see the notes after the results.", "values": {"is_altermagnet": false, "largest_spin_moment_within_a_sphere_μB": 3.41}, "structure": {"cell": {"a": 3.056, "c": 12.629}, "sites": [["Nb", "1a", 0, 0, 0], ["Nb", "2g", 0, 0, 0.2412], ["Mn", "2h", 0.5, 0.5, 0.1214], ["Mn", "2h", 0.5, 0.5, 0.3772], ["Al", "1b", 0, 0, 0.5]], "relaxed_in": "r²SCAN", "starting_structure": "a calculated one from the Alexandria database"}, "ground_state": {"method": "r²SCAN", "program": "dft", "energy_above_hull_meV_per_atom": 115, "magnetic_order": "antiferromagnetic", "kind_of_order_is_decided_in_this_method": false}, "notes_on_the_results": {"notes": ["In the calculated order, spins are parallel out to 9.18 Å, and opposed in all of the Mn2–Mn2 pairs at 9.53 Å and in none at 9.66 Å. An element's sites are numbered as they come in the structure. The real crystal's pattern can be another.", "It isn't an altermagnet, since a translation takes one spin's atoms to the other's, which makes the two spins' bands the same at every k-point. None of the orders that were searched is one.", "The remaining notes are on the crystal's structure and ground state.", "The magnetic order is undecided, since the lowest states are too close to rank with confidence."]}}